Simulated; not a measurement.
{"formula": "Eu3In2P4", "space_group": "Pnnm", "property": "relaxed structure and ground state", "method": {"name": "PBE", "program": "dft", "in_general": "The crystal is relaxed with density functional theory in a plane-wave PAW code, using PBE, a GGA functional, with spin. DFT starts from a learned potential's guess (PET-MAD or PET-OMat) where that lies near the starting structure, and from the starting structure too where the guess goes far. A few collinear magnetic orders are tried wherever a moment survives, and the relaxation keeps the starting symmetry unless such an order lowers it. All this is at 0 K, for perfectly ordered crystals, without zero-point energy, spin–orbit coupling, a Hubbard U or long-range dispersion forces."}, "values": {"volume_Å3_per_atom": 25.2, "density_g_per_cm3": 5.93, "formation_energy_eV_per_atom": -0.885, "band_gap_eV": 0.0, "magnetic_order": "ferromagnetic", "net_spin_moment_μB_per_formula_unit": 20.91, "largest_atomic_spin_moment_μB": 6.75}, "structure": {"cell": {"a": 6.586, "b": 15.99, "c": 4.307}, "sites": [["Eu", "2a", 0, 0, 0], ["Eu", "4g", 0.2949, 0.1974, 0], ["In", "4g", 0.1427, 0.4113, 0], ["P", "4g", 0.2278, 0.8292, 0], ["P", "4g", 0.2501, 0.5705, 0]], "relaxed_in": "PBE", "starting_structure": "a measured one from the Crystallography Open Database", "before_relaxation": {"space_group": "Pnnm", "cell": {"a": 6.699, "b": 16.097, "c": 4.271}, "sites": [["Eu", "2a", 0, 0, 0], ["Eu", "4g", 0.2901, 0.1985, 0], ["In", "4g", 0.1376, 0.4138, 0], ["P", "4g", 0.2395, 0.8324, 0], ["P", "4g", 0.2425, 0.5687, 0]]}}, "measured": ["Measured at 90 K: a = 6.699 Å, b = 16.097 Å and c = 4.271 Å (Jiang et al., Inorganic Chemistry, 2005; COD 4309280). The relaxed volume is 1.5% smaller. In the measured cell, the relaxed fractional coordinates put every atom within 0.10 Å of its measured place."], "notes_on_the_results": {"notes": ["Relaxed Eu₃In₂P₄: space group Pnnm, 18 atoms in the primitive cell, 25.20 Å³ per atom, 5.93 g/cm³", "Neighbours: Eu1 has 6 P (4 at 2.93 and 2 at 3.12 Å), 4 In at 3.49 Å and 2 Eu at 3.71 Å [EuP₆ octahedron, angles 86 to 94°]. Eu2 has 6 P at 2.97 to 3.47 Å, 3 In (1 at 3.56 and 2 at 3.59 Å) and 1 Eu at 3.71 Å [EuP₆ octahedron, uneven bonds, angles 79 to 98°]. In has 4 P (1 at 2.60, 1 at 2.64 and 2 at 2.66 Å), 1 In at 3.40 Å and 5 Eu (2 at 3.49, 1 at 3.56 and 2 at 3.59 Å) [InP₄ tetrahedron, angles 99 to 113°]. P1 has 2 In at 2.66 Å (108° apart) and 5 Eu at 3.02 to 3.47 Å. P2 has 2 In at 2.60 and 2.64 Å (81° apart) and 4 Eu (2 at 2.93 and 2 at 2.97 Å).", "Formation energy: −0.885 eV per atom, from bcc Eu (space group Im-3m, antiferromagnetic in PBE), tetragonal In (space group I4/mmm) and black P (space group Cmce; measured enthalpies usually start from red P or else from white P, which lies higher).", "Magnetism: ferromagnetic, with a net moment of 20.91 μB per formula unit (μ₀M = 1.075 T). The moments within atomic spheres, whose radii are about 0.4 of each atom's shortest bond and so grow with it, are Eu1 6.67, Eu2 6.75, P2 −0.04 μB.", "This is the lowest state found from ten collinear starts. On the structure relaxed from parallel spins, rougher runs with fewer k-points give the states these energies in meV per Eu, by the share of pairs that are opposed: parallel, 0; half of Eu1–Eu2 at 3.71 Å, half of Eu2–Eu2 at 4.28 Å and half of Eu1–Eu2 at 5.62 Å, +10.7; none of Eu1–Eu2 at 3.71 Å, all of Eu2–Eu2 at 4.28 Å and none of Eu1–Eu2 at 5.62 Å, +11.2; all of Eu1–Eu2 at 3.71 Å, none of Eu2–Eu2 at 4.28 Å and all of Eu1–Eu2 at 5.62 Å, +18.1. With the full k-points, and relaxed only where that promised a gain, the best other state lies 10.5 meV per Eu higher. The list leaves out further states, from +17.8 up.", "Band gap (PBE): none, as the valence and conduction bands overlap, by at least 0.35 eV. The density of states at the Fermi level, averaged over about 0.1 eV, is 0.24 per eV per atom. Its spin polarisation is 63%, in favour of the majority spin. It isn't a half-metal: the minority spin has a gap of 0.82 eV, but the Fermi level lies 0.26 eV above it. But PBE puts europium's filled 4f states too high, which often closes a gap, and makes what is said of the two spins unreliable. The electrons here nearly fill whole bands, so the real crystal may well be a semiconductor."], "on_the_method": {"caveats": ["The density of states at the Fermi level, averaged over about 0.1 eV, is 0.24 per eV per atom. Its spin polarisation is 63%, in favour of the majority spin. It isn't a half-metal: the minority spin has a gap of 0.82 eV, but the Fermi level lies 0.26 eV above it. But PBE puts europium's filled 4f states too high, which often closes a gap, and makes what is said of the two spins unreliable."]}}, "run_times": {"this_calculation": ["PBE single point, 5 runs (18 atoms, spin-polarised): from 15 s (24 k-points) to 48 s (96 k-points, light settings) on 4 vCPUs, summing to 2.2 min.", "PBE single point, 11 runs (spin-polarised): from 11 s (18 atoms, 80 k-points, light settings) to 3.4 min (36 atoms, 96 k-points) on 16 vCPUs, summing to 7.7 min.", "PBE relaxation (18 atoms, 84 k-points, spin-polarised, 5 steps): 27 s on 16 vCPUs (AMD EPYC).", "PBE single point with band energies, 2 runs (18 atoms, 192 k-points, spin-polarised): 18 s (bands at 4 k-points) and 70 s (bands at 126 k-points) on 16 vCPUs.", "Together these used 2.7 vCPU-hours."]}}